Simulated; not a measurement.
{"property": "energy of a planar fault", "host": "WSi2", "host_structure": "C11b", "fault": "stacking fault on (1 1 0), with a shift of 1/4[1 -1 1]", "series": ["The stacking fault on (1 1 0), with a shift of 1/4[1 -1 1] in C11b crystals", "Planar faults in C11b WSi2"], "definition": "The energy is the excess over the perfect crystal, for each unit of the fault's area.", "method": "r²SCAN, with plane waves and PAW, in a periodic cell of 33 atoms with no vacuum, and one fault in its 25 Å. The learned potential PET-MAD relaxed 4 shaken starts, and 4 in cells doubled in the plane. r²SCAN relaxed the ideal structure, the potential's lowest and a shake of the best, with the atoms and the cell's third vector free. No atom was added or removed. The plane waves faded out smoothly about a cutoff of 330 eV, with Gaussian smearing of 0.2 eV, and energies are taken to zero width. It was relaxed on 9×9×2 (generalised) k-points, and its energy is on 18×18×4 (generalised). The DFT code's search for lower electronic states ran on each final structure, on the coarser mesh, and included magnetic ones. PBEsol, RPBE and LDA repeated it as single points on r²SCAN's structures, at 330, 330 and 330 eV. The structures were scaled by 0.999 for PBEsol, 1.011 for RPBE and 0.993 for LDA, which brings the pure host to that functional's own volume. There is no spin–orbit coupling, and no vibration or temperature. Neighbours are listed out to 3.15 Å, or to 1.22 times the nearest one's distance if that is more.", "known_errors": "This method missed its check against measurements. On 15 faults in eight ordered metals the median error was 41% (57 mJ/m²), 13 were too high, seven of them twofold or more, and only 52 of 75 pairs were in the right order. Cells half as long again moved 14 faults' energies by 1.2 mJ/m² (0.5%) on average, and at most by 9 (2.5%). A search with about three times the starts changed none of 19 boundaries drawn at random. A metal's expansion is an estimate, corrected by the finer mesh's stress and a guessed stiffness, and can differ by 0.05 Å from its relaxed structure's.", "fault_energy_mJ_per_m2": {"r2SCAN": 518, "PBEsol": 472, "RPBE": 465, "LDA": 475}, "agreement": "The methods agree on the sign. They span 53, or 11% of their mean size.", "at_the_fault_r2SCAN": {"energy_for_each_cell_of_the_plane_meV": 572.8, "area_of_that_cell_ang2": 17.72, "on_the_coarser_mesh_mJ_per_m2": 513, "expansion_along_the_normal_ang": -0.06, "nearest_inequivalent_atoms": [{"element": "Si", "height_ang": -3.38, "neighbours_ang": "1 Si at 2.577, 2 W at 2.603, 3 W at 2.612, 1 Si at 2.612, 1 Si at 2.625, 2 Si at 2.632", "bader_charge_e": -0.04}, {"element": "W", "height_ang": -3.37, "neighbours_ang": "8 Si at 2.611, 2 Si at 2.616", "bader_charge_e": 0.1}, {"element": "W", "height_ang": -1.12, "neighbours_ang": "4 Si at 2.591, 2 Si at 2.602, 2 Si at 2.608, 2 Si at 2.636", "bader_charge_e": 0.06}, {"element": "Si", "height_ang": 1.11, "neighbours_ang": "2 Si at 2.577, 2 W at 2.591, 2 W at 2.609, 1 Si at 2.612, 1 Si at 2.622, 1 Si at 2.634, 1 W at 2.636", "bader_charge_e": -0.04}]}, "starts_on_the_coarser_mesh_r2SCAN": [{"start": "the ideal structure", "atoms": 33, "energy_mJ_per_m2": 513, "sideways_move_from_the_ideal_ang": 0.0, "ended": "as the one given"}, {"start": "the potential's lowest", "atoms": 33, "energy_mJ_per_m2": 513, "sideways_move_from_the_ideal_ang": 0.0}, {"start": "a shake of the best", "atoms": 33, "energy_mJ_per_m2": 513, "sideways_move_from_the_ideal_ang": 0.0}], "perfect_crystal_r2SCAN": {"space_group": "I4/mmm (139)", "unstrained_cell_to_which_the_indices_refer": {"a_ang": 3.211, "b_ang": 3.211, "c_ang": 7.804, "alpha": 90.0, "beta": 90.0, "gamma": 90.0}, "bulk_modulus_at_fixed_shape_and_sites_GPa": 237, "atoms": [{"element": "W", "neighbours_ang": "10 Si at 2.611", "bader_charge_e": 0.08}, {"element": "Si", "neighbours_ang": "1 Si at 2.578, 5 W at 2.611, 4 Si at 2.629", "bader_charge_e": -0.04}]}, "structure_r2SCAN": {"space_group": "C2/m (12)", "cell_ang": [[4.514, 0.0, 0.0], [2.23, 3.925, 0.0], [-2.257, 0.0, 24.918]], "atoms_ang": ["W 3.372 1.963 1.169", "Si 1.114 0.648 1.168", "Si 5.631 3.277 1.168", "W 0.000 0.000 3.441", "Si 4.485 2.610 3.438", "Si 2.260 1.315 3.438", "W 3.372 1.963 5.715", "Si 1.111 0.646 5.708", "Si 5.634 3.279 5.708", "W 0.000 0.000 7.987", "Si 4.485 2.613 7.978", "Si 2.260 1.313 7.978", "W 3.372 1.963 10.239", "Si 1.141 0.646 10.243", "Si 1.089 3.279 10.243", "W 1.115 1.963 12.474", "Si 3.398 0.646 12.470", "Si 3.346 3.279 12.470", "W 2.257 0.000 14.726", "Si 2.227 2.613 14.734", "Si 0.003 1.313 14.734", "W 1.115 1.963 16.997", "Si -1.147 0.646 17.005", "Si 3.377 3.279 17.005", "W 2.257 0.000 19.272", "Si 2.228 2.610 19.275", "Si 0.002 1.315 19.275", "W 1.115 1.963 21.544", "Si -1.144 0.648 21.545", "Si 3.374 3.277 21.545", "W 2.257 0.000 23.816", "Si 2.229 2.611 23.816", "Si 0.001 1.314 23.816"]}, "run_times": ["r²SCAN relaxation of the perfect crystal, in the DFT code (3 atoms): 45 s on 8 vCPUs (AMD EPYC).", "a search of a boundary's structures on the learned potential PET-MAD (33 atoms): 40 s on 16 vCPUs (Intel Xeon).", "r²SCAN relaxation of a fault, with single points of it and of the perfect crystal, in the DFT code (33 atoms): 418 s on 16 vCPUs (AMD EPYC).", "PBEsol search for the perfect crystal's volume, in the DFT code (3 atoms): 11 s on 8 vCPUs (AMD EPYC).", "PBEsol single points on r²SCAN's structures, in the DFT code (33 atoms): 105 s on 16 vCPUs (AMD EPYC).", "RPBE search for the perfect crystal's volume, in the DFT code (3 atoms): 21 s on 8 vCPUs (AMD EPYC).", "RPBE single points on r²SCAN's structures, in the DFT code (33 atoms): 113 s on 16 vCPUs (AMD EPYC).", "LDA search for the perfect crystal's volume, in the DFT code (3 atoms): 15 s on 8 vCPUs (AMD EPYC).", "LDA single points on r²SCAN's structures, in the DFT code (33 atoms): 97 s on 16 vCPUs (AMD EPYC)."]}